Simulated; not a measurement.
{"formula": "Ba2InSn8", "space_group": "P-1", "property": "orbital make-up of the electronic states", "method": {"name": "r²SCAN, with Löwdin's projections of the states", "program": "our DFT code", "known_error": "In our tests on 61 crystals, our DFT code and VASP agreed within 0.05 eV on a centre and 1 point on a share nine times in ten, but another choice of orbitals often changes a share by 10 to 60% of itself, and typically moves a centre by 0.1 eV, or by 0.3 for an early metal's d and 0.7 for a metal's p."}, "notes": ["Our DFT code projects the states on free atoms' orbitals, made orthogonal by Löwdin's method, and our own script averages over energy, so counts and shares are approximate.", "A shell's centre is the mean energy of the middle 80% of its filled states, over all its element's atoms, and its marks are the means around their 10% and 90% points. Its count includes its share of the bonds, so a formally empty shell has one too.", "Energies are from the Fermi level, and states are counted down to −17 eV. A shell may have gaps between its marks, so its centre is a mean and needn't be a level. Weight in a distant band can pull a mark far out, and the centre too.", "Densities of states are of both spins, and are converged to about 5%, except beside narrow peaks and in dips. Those at the Fermi level are averaged over about 0.1 eV, so beside a steep edge they take in its tail.", "The rest of the states lies in shells that aren't named, such as most elements' outer s, or in no orbital, as between the atoms. Most metals' empty p shells aren't projected on, so their neighbours' counts and shares take in part of that weight.", "The empty d shell of Ba is projected on for the shares, and not for the counts.", "The d shell of Ba is wide enough to take in part of the neighbours' states, so its weight at the Fermi level can be too high.", "These states are calculated without spin–orbit coupling, which would split Ba 5p, In 5p and Sn 5p.", "The remaining notes are on the crystal's structure and ground state.", "r²SCAN puts grey tin, the reference for Sn, about 0.1 eV per atom too far below white tin, the metal (against the real difference in Mehl et al., arXiv:2010.07168). So a metal's formation energy can be about 0.1 eV too high for each Sn atom, as our fit to measured intermetallics also finds, with a wide scatter. That changes its energy above the hull only where elemental Sn is a competing phase."], "caution": "The crystal's structure or ground state is in some doubt; see the notes after the results.", "structure": {"cell": {"a": 6.767, "b": 7.006, "c": 9.209, "alpha": 73.05, "beta": 87.05, "gamma": 57.83}, "sites": [["Ba", "2i", 0.2413, 0.1961, 0.6532], ["In", "1a", 0, 0, 0], ["Sn", "2i", 0.0579, 0.1745, 0.2644], ["Sn", "2i", 0.3194, 0.717, 0.5343], ["Sn", "2i", 0.3055, 0.4424, 0.2111], ["Sn", "2i", 0.4852, 0.2325, 0.9661]], "relaxed_in": "r²SCAN", "starting_structure": "a calculated one from the Alexandria database"}, "values": {"filled_shells": {"Ba 5p": {"electrons_per_atom": 6.0, "centre_eV": -14.04, "lower_mark_eV": -14.3, "upper_mark_eV": -13.7}, "In 5s": {"electrons_per_atom": 1.3, "centre_eV": -5.23, "lower_mark_eV": -8.5, "upper_mark_eV": -1.5}, "In 5p": {"electrons_per_atom": 2.0, "centre_eV": -3.32, "lower_mark_eV": -8.5, "upper_mark_eV": -0.7}, "Sn 5s": {"electrons_per_atom": 1.6, "centre_eV": -7.01, "lower_mark_eV": -9.4, "upper_mark_eV": -2.8}, "Sn 5p": {"electrons_per_atom": 2.7, "centre_eV": -2.55, "lower_mark_eV": -7.2, "upper_mark_eV": -0.6}}, "states_at_the_fermi_level_per_eV_per_atom": 0.34, "mean_states_per_eV_per_atom_in_ranges_from_the_fermi_level": {"−1.5 to 0 eV": 0.56, "−0.3 to 0 eV": 0.39, "0 to 0.3 eV": 0.3, "0 to 1.5 eV": 0.45}, "shares_at_the_fermi_level_percent": {"Sn 5p": 63, "Ba 5d": 16, "Sn 5s": 12, "In 5p": 4, "In 5s": 2, "the rest": 4}, "states_at_the_fermi_level_per_eV_per_atom_of_its_element": {"Ba 5d": 0.29, "In 5s": 0.07, "In 5p": 0.14, "Sn 5s": 0.057, "Sn 5p": 0.3}}, "ground_state": {"method": "r²SCAN", "program": "our DFT code", "energy_above_hull_meV_per_atom": 97, "magnetic_order": "none"}, "notes_on_the_results": {"notes": ["Within 1.5 eV of the Fermi level the density of states, per eV and atom and averaged over about 0.1 eV, is highest (0.75) at −1.25 eV. Within 1.5 eV of the Fermi level it is lowest (0.27) at +0.25 eV.", "The remaining notes are on the crystal's structure and ground state.", "The crystal's relaxation moved far from the starting structure."]}, "run_times": {"this_property": ["Our DFT code, r²SCAN single point with density of states, 2 runs (11 atoms, 168 k-points, 1,056-point k-mesh for the density of states): 1.8 to 2.2 min each on 16 vCPUs (AMD EPYC).", "Of these, the runs added for the analysis of the shells (methods run: r²SCAN) used 35 vCPU-minutes.", "Of these, the runs added for the analysis of the Fermi level (methods run: r²SCAN) used 29 vCPU-minutes.", "A calculation may also rest on runs that weren't added for it."]}}